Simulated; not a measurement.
{"formula": "Mn2Al3Si3O11(OH)3", "space_group": "P2_1/m", "property": "relaxed structure and ground state", "method": {"name": "revPBE", "program": "dft", "in_general": "The crystal is relaxed with density functional theory in a plane-wave PAW code, using revPBE, a GGA functional, with spin. DFT starts from a learned potential's guess (PET-MAD or PET-OMat) where that lies near the starting structure, and from the starting structure too where the guess goes far. A few collinear magnetic orders are tried wherever a moment survives, and the relaxation keeps the starting symmetry unless such an order lowers it. All this is at 0 K, for perfectly ordered crystals, without zero-point energy, spin–orbit coupling, a Hubbard U or long-range dispersion forces.", "caveats": ["This is ideal sursassite. The mineral also holds some Ca, Mg and Fe."]}, "structure": {"cell": {"a": 8.846, "b": 5.855, "c": 9.865, "beta": 109.67}, "sites": [["Mn", "2e", 0.2559, 0.25, 0.3263], ["Mn", "2e", 0.3314, 0.25, 0.6906], ["Al", "2a", 0, 0, 0], ["Al", "2b", 0.5, 0, 0], ["Al", "2c", 0, 0, 0.5], ["H", "2e", 0.0522, 0.25, 0.7288], ["H", "2e", 0.2039, 0.25, 0.9682], ["H", "2e", 0.4523, 0.25, 0.1747], ["Si", "2e", 0.6599, 0.25, 0.4886], ["Si", "2e", 0.7058, 0.25, 0.8048], ["Si", "2e", 0.8079, 0.25, 0.1934], ["O", "2e", 0.0608, 0.25, 0.6305], ["O", "2e", 0.0857, 0.25, 0.9245], ["O", "2e", 0.415, 0.25, 0.0666], ["O", "2e", 0.4974, 0.25, 0.3509], ["O", "2e", 0.5687, 0.25, 0.8884], ["O", "2e", 0.5944, 0.25, 0.6307], ["O", "2e", 0.914, 0.25, 0.0839], ["O", "2e", 0.9472, 0.25, 0.3606], ["O", "4f", 0.187, 0.5166, 0.1675], ["O", "4f", 0.2268, 0.5131, 0.4995], ["O", "4f", 0.3073, 0.5229, 0.8342]], "relaxed_in": "revPBE", "starting_structure": "a measured one from the Crystallography Open Database", "before_relaxation": {"space_group": "P2_1/m", "cell": {"a": 8.709, "b": 5.794, "c": 9.779, "beta": 108.95}, "sites": [["Mn", "2e", 0.2283, 0.25, 0.3252], ["Mn", "2e", 0.33, 0.25, 0.6869], ["Al", "2a", 0, 0, 0], ["Al", "2b", 0.5, 0, 0], ["Al", "2c", 0, 0, 0.5], ["H", "2e", 0.06, 0.25, 0.731], ["H", "2e", 0.2068, 0.25, 0.966], ["H", "2e", 0.44, 0.25, 0.176], ["Si", "2e", 0.6545, 0.25, 0.4941], ["Si", "2e", 0.7065, 0.25, 0.8067], ["Si", "2e", 0.8072, 0.25, 0.1917], ["O", "2e", 0.0627, 0.25, 0.631], ["O", "2e", 0.0879, 0.25, 0.9272], ["O", "2e", 0.4152, 0.25, 0.0706], ["O", "2e", 0.4888, 0.25, 0.3565], ["O", "2e", 0.5714, 0.25, 0.8935], ["O", "2e", 0.5893, 0.25, 0.6366], ["O", "2e", 0.9141, 0.25, 0.0807], ["O", "2e", 0.9487, 0.25, 0.3515], ["O", "4f", 0.1858, 0.5177, 0.1668], ["O", "4f", 0.2399, 0.5132, 0.4995], ["O", "4f", 0.3093, 0.5246, 0.837]]}}, "values": {"volume_Å3_per_atom": 9.62, "density_g_per_cm3": 3.47, "formation_energy_eV_per_atom": -2.152, "band_gap_eV": 2.83, "least_direct_gap_eV": 2.83, "magnetic_order": "antiferromagnetic", "net_spin_moment_μB_per_formula_unit": 0.0, "largest_atomic_spin_moment_μB": 4.22}, "measured": ["The calculation began from the structure of COD 9013690 (Nagashima et al., American Mineralogist, 2009, doi:10.2138/am.2009.3223)."], "notes_on_the_results": {"notes": ["Relaxed Mn₂Al₃Si₃O₁₁(OH)₃: space group P2_1/m, 50 atoms in the primitive cell, 9.62 Å³ per atom, 3.47 g/cm³", "Neighbours: Mn1 has 6 O (5 at 2.07 to 2.38 and 1 at 2.86 Å) [3 more O at 3.16 to 3.18 Å]. Mn2 has 7 O at 2.19 to 2.59 Å. Al1 and Al2 have 6 O at 1.86 to 2.04 Å [AlO₆ octahedron, angles 82 to 98°]. Al3 has 6 O (2 at 1.90, 2 at 1.95 and 2 at 2.01 Å) [AlO₆ octahedron, angles 81 to 99°]. H1 and H2 have 1 O at 0.99 to 1.00 Å, and face 1 O at 1.79 to 1.85 Å (O–H···O 167 to 174°). H3 has 1 O at 1.00 Å, and faces 1 O at 1.65 Å (O–H···O 175°). Si1, Si2 and Si3 have 4 O at 1.61 to 1.69 Å [SiO₄ tetrahedron, angles 103 to 114°]. O1 has 1 H at 1.00 Å, 2 Al at 1.90 Å (Al–O–Al 101°) and 1 Mn at 2.26 Å. O2 and O3 have 1 H at 0.99 to 1.00 Å and 2 Al at 1.86 to 1.91 Å (Al–O–Al 100 to 104°). O4 has 1 Si at 1.61 Å and 1 Mn at 2.07 Å (Si–O–Mn 134°). O5 has 1 Si at 1.68 Å, 2 Al at 2.04 Å and 1 Mn at 2.34 Å. O6 has 2 Si at 1.67 and 1.69 Å (127° apart) and 1 Mn at 2.59 Å. O7 has 1 Si at 1.65 Å and 2 Al at 1.96 Å. O8 has 1 Si at 1.69 Å, 2 Al at 1.95 Å and 1 Mn at 2.86 Å. O9 and O11 have 1 Si at 1.63 to 1.64 Å, 1 Al at 1.91 to 1.93 Å (Si–O–Al 118 to 121°) and 1 Mn at 2.15 to 2.19 Å. O10 has 1 Si at 1.69 Å, 1 Al at 2.01 Å (Si–O–Al 127°) and 2 Mn at 2.37 and 2.38 Å. The shortest Al–Al distance is 2.93 Å, Si–Si 3.01 Å, Al–Si 3.04 Å, Mn–Si 3.12 Å, Mn–Al 3.25 Å and Mn–Mn 3.43 Å.", "Formation energy: −2.152 eV per atom, from α-Mn (space group I-43m, taken as ferrimagnetic, unlike the real metal), fcc Al (space group Fm-3m), H₂ molecules, Si (space group Fd-3m) and O₂ molecules.", "Magnetism: antiferromagnetic, with no net moment. Spins are opposed in all of the Mn1–Mn2 pairs at 3.43 Å and in half at 4.73 Å. The moments within atomic spheres, whose radii are about 0.4 of each atom's shortest bond and so grow with it, are Mn1 ±4.08, Mn2 ±4.22, O4 ±0.04 μB.", "This is the lowest state found from 23 collinear starts. On the structure relaxed from parallel spins, rougher runs with fewer k-points give the states these energies in meV per Mn, by the share of Mn1–Mn2 pairs that are opposed: this order (all at 3.43 Å, half at 4.73 Å, half at 5.92 Å and all at 6.53 Å), −8.5; all at 3.43 Å, half at 4.73 Å, half at 5.92 Å and none at 6.53 Å, −8.5; all at 3.43 Å, none at 4.73 Å, none at 5.92 Å and all at 6.53 Å, −7.1; all at 3.43 Å, all at 4.73 Å, none at 5.92 Å and none at 6.53 Å, −6.8; parallel, 0. With the full k-points, and relaxed only where that promised a gain, this state lies 8.5 meV per Mn below parallel spins. Relaxing this order promised next to no gain, so its structure is the one to which the parallel start relaxed. The list leaves out further states, from −6.5 up.", "Band gap (revPBE): 2.83 eV, direct. That is in the zone of the magnetic cell, which is twice as large as the crystal's primitive cell and folds its bands."]}, "run_times": {"this_calculation": ["The learned potential PET-OMat, first guess at the structure, which DFT may not use (50 atoms): 17 s on 4 vCPUs (AMD EPYC).", "revPBE single point, 27 runs (spin-polarised): from 6 s (50 atoms, 18 k-points, light settings) to 3.3 min (100 atoms, 48 k-points) on 16 vCPUs, summing to 11 min.", "revPBE single point, 3 runs (50 atoms, 16 k-points, spin-polarised, light settings): 52 to 63 s each on 4 vCPUs (Intel Xeon), summing to 2.8 min.", "revPBE relaxation (50 atoms, 24 k-points, spin-polarised, 8 steps): 18 s on 16 vCPUs (AMD EPYC).", "revPBE single point with band energies, 2 runs (100 atoms, 48 k-points, spin-polarised): 3.4 min (bands at 80 k-points) and 3.4 min (bands at 53 k-points) on 16 vCPUs.", "Together these used 4.9 vCPU-hours."]}}